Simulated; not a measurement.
{"formula": "Y2RhGeSi", "space_group": "C2/m", "property": "plasma frequency and Fermi velocity", "method": {"name": "r²SCAN", "program": "The DFT code and BoltzTraP2 26.3.1", "known_error": "In our tests on 28 metals, its plasma frequencies missed the measured ones by 13% in the median and were mostly too high, most of all in the magnets Fe and FeSn, at 1.7 and 2.6 times the measured."}, "notes": ["BoltzTraP2 interpolated the bands from 850 irreducible k-points. The sums over the Fermi surface are at 300 K, without spin–orbit coupling. The plasma frequency is Drude's, unscreened. All electrons are taken to have one mean free path λ, which isn't calculated. Correlations that make electrons heavier are left out.", "These are the figures of the magnetic order that is given, and can change much with that order.", "The remaining notes are on the crystal's structure and ground state.", "r²SCAN can give a metal moments that are too large, or that the real one lacks, and can choose the wrong order."], "values": {"plasma_frequency_eV": 2.29, "rms_fermi_velocity_1e5_m_per_s": 3.09, "resistivity_times_mean_free_path_1e-16_ohm_m2": 31.8, "lowest_plasma_frequency_eV": 1.96, "highest_plasma_frequency_eV": 2.47, "resistivity_times_mean_free_path_along_best_axis_1e-16_ohm_m2": 26.8, "resistivity_times_mean_free_path_along_worst_axis_1e-16_ohm_m2": 38.9, "spin_polarisation_of_current_percent": 30}, "structure": {"cell": {"a": 10.651, "b": 4.21, "c": 10.175, "beta": 118.64}, "sites": [["Y", "4i", 0.0018, 0, 0.1739], ["Y", "4i", 0.1845, 0, 0.6078], ["Rh", "4i", 0.2672, 0, 0.1155], ["Ge", "4i", 0.4857, 0, 0.6249], ["Si", "4i", 0.3569, 0, 0.9344]], "relaxed_in": "r²SCAN", "starting_structure": "a calculated one from the Open Quantum Materials Database"}, "ground_state": {"method": "r²SCAN", "program": "dft", "energy_above_hull_meV_per_atom": 24, "magnetic_order": "ferromagnetic"}, "notes_on_the_results": {"notes": ["The plasma frequency is 2.47 eV along b, 2.41 at 11° from the normal to the bc plane and 1.96 at 11° from c, with a root mean square of 2.29.", "The resistivity times λ is 26.8 × 10⁻¹⁶ Ω m² along b, 32.0 at 9° from the normal to the bc plane and 38.9 at 9° from c, with a harmonic mean of 31.8.", "The mean plasma frequency is 1.85 eV for the majority spin and 1.35 eV for the minority spin, which add in squares. In these sums the two spins have 0.25 and 0.17 states per eV and atom, with root-mean-square velocities of 3.23 and 2.87 × 10⁵ m/s. With one relaxation time, the current's spin polarisation is 30%, in favour of the majority spin."]}, "run_times": {"this_property": ["r²SCAN single point with band energies, 5 runs (10 atoms, 480 k-points, spin-polarised): from 33 s (bands at 124 k-points) to 61 s (bands at 850 k-points) on 16 vCPUs (AMD EPYC), summing to 3.5 min.", "BoltzTraP2, band interpolation and Boltzmann transport, 3 runs (10 atoms, 12 bands): from 5 s (124 irreducible k-points) to 8 s (850 irreducible k-points) on 4 vCPUs (AMD EPYC), summing to 18 s.", "Together these used 57 vCPU-minutes."]}}